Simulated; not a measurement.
{"formula": "KSb2(PO4)(SO4)2", "space_group": "P-1", "property": "dielectric response", "method": {"name": "r²SCAN perturbation theory, at 0 K", "program": "dft", "known_error": "In our tests against measurements, in r²SCAN, electronic permittivities of main-group and closed-shell compounds were typically 4% too high (65 crystals), and static ones under 20 were 4% off (85, mostly measured at room temperature)."}, "notes": ["The indices and the reflectance, at normal incidence, hold well below the gap and above the vibrations, and the polarisability is by Clausius and Mossotti's relation. A single permittivity is a mean over directions, and the single index and the reflectance follow from the mean electronic permittivity. The principal indices are listed lowest first, and the birefringence is their spread.", "Tensors have x along a and y in the plane of a and b, and a Born tensor is that of the atom at its site's listed position, with a row for each direction of the field. An element's sites are numbered in the structure's order.", "The listed frequencies are harmonic, at Γ and transverse, with each degenerate set given once. Stability away from Γ wasn't calculated.", "The values leave out spin–orbit coupling.", "The remaining notes are on the crystal's structure and ground state.", "The gap in r²SCAN is typically 20 to 30% too narrow, by our tests."], "values": {"static_permittivity": 14.3, "electronic_permittivity": 3.02, "ionic_permittivity": 11.3, "refractive_index": 1.74, "principal_refractive_indices": [1.669, 1.741, 1.797], "birefringence": 0.128, "reflectance_below_the_gap": 0.072, "electronic_polarisability_Å3_per_formula_unit": 24.7, "static_permittivity_tensor": [[22.2, -0.63, 0.7], [-0.63, 9.17, 2.8], [0.7, 2.8, 11.5]], "electronic_permittivity_tensor": [[3.23, 0, 0.02], [0, 2.79, 0.03], [0.02, 0.03, 3.03]], "born_charges_e": [{"site": "K", "mean": 1.3, "tensor": [[1.16, -0.02, -0.01], [-0.02, 1.34, 0.09], [-0.01, 0.13, 1.4]]}, {"site": "Sb1", "mean": 4.14, "tensor": [[4.35, 0.15, -0.05], [0.03, 4.33, 0.32], [0, 0.62, 3.74]]}, {"site": "Sb2", "mean": 4.33, "tensor": [[5.09, 0.27, 0.1], [-0.27, 3.02, 0.04], [0.08, -0.09, 4.87]]}, {"site": "P", "mean": 4.23, "tensor": [[4.56, -0.13, 0.25], [0.11, 4.16, -0.13], [-0.15, -0.67, 3.98]]}, {"site": "S1", "mean": 3.86, "tensor": [[4.27, -0.88, -0.35], [0.81, 3.83, -0.32], [0.33, 1.06, 3.47]]}, {"site": "S2", "mean": 3.62, "tensor": [[4.6, 0.33, 0.2], [0.07, 2.47, 0.1], [-0.05, -0.93, 3.78]]}, {"site": "O1", "mean": -1.83, "tensor": [[-2.94, -0.13, 1.1], [-0.09, -1.03, -0.08], [1.02, -0.04, -1.52]]}, {"site": "O2", "mean": -2.02, "tensor": [[-2.81, 1.29, -0.72], [1.19, -1.81, 0.38], [-0.63, 0.52, -1.44]]}, {"site": "O3", "mean": -1.82, "tensor": [[-2.93, -0.24, -0.93], [-0.55, -0.91, -0.15], [-0.81, -0.33, -1.63]]}, {"site": "O4", "mean": -2.03, "tensor": [[-1.18, 0.28, -0.22], [0.11, -2.2, 1.35], [-0.01, 1.45, -2.69]]}, {"site": "O5", "mean": -1.79, "tensor": [[-2.01, 0.13, -0.08], [-0.15, -1.12, 0.36], [-0.25, 0.2, -2.25]]}, {"site": "O6", "mean": -1.4, "tensor": [[-1.39, -0.17, -0.25], [0.01, -1.52, -0.09], [-0.19, 0.18, -1.28]]}, {"site": "O7", "mean": -1.87, "tensor": [[-1.0, -0.07, -0.05], [0, -2.64, -1.26], [0.02, -1.2, -1.98]]}, {"site": "O8", "mean": -1.41, "tensor": [[-1.14, -0.07, 0.07], [-0.01, -0.9, -0.12], [0.14, 0.01, -2.19]]}, {"site": "O9", "mean": -1.69, "tensor": [[-1.05, -0.3, 0.16], [-0.62, -2.65, -0.3], [-0.12, -0.62, -1.37]]}, {"site": "O10", "mean": -1.87, "tensor": [[-2.26, 0.76, 1.3], [0.52, -1.46, -0.5], [1.13, -0.74, -1.88]]}, {"site": "O11", "mean": -1.8, "tensor": [[-2.57, 0.01, -1.14], [0.03, -1.19, -0.08], [-1.1, -0.04, -1.65]]}, {"site": "O12", "mean": -1.95, "tensor": [[-2.76, -1.21, 0.63], [-1.15, -1.72, 0.38], [0.59, 0.5, -1.36]]}], "infrared_active_frequencies_cm-1": [42, 62, 75, 86, 90, 95, 104, 106, 114, 119, 126, 134, 139, 143, 154, 159, 172, 192, 206, 241, 254, 270, 285, 359, 398, 408, 420, 424, 461, 482, 529, 561, 578, 586, 598, 609, 617, 627, 644, 874, 965, 974, 997, 1020, 1041, 1048, 1080, 1107, 1141, 1176, 1271], "permittivity_that_each_adds": [0.3, 0.12, 0.43, 0.88, 0.81, 1.36, 1.78, 0.37, 0.65, 0.34, 0.56, 0.55, 0.17, 0.42, 0.33, 0.11, 0.03, 0.31, 0.06, 0.15, 0.07, 0.21, 0.17, 0.08, 0.07, 0.03, 0.0, 0.03, 0.01, 0.03, 0.01, 0.0, 0.03, 0.01, 0.01, 0.03, 0.01, 0.02, 0.03, 0.09, 0.07, 0.02, 0.13, 0.09, 0.04, 0.06, 0.06, 0.05, 0.05, 0.02, 0.01], "other_optical_frequencies_cm-1": [40, 57, 61, 67, 74, 78, 89, 93, 104, 110, 113, 117, 127, 139, 143, 145, 152, 155, 175, 184, 193, 221, 235, 252, 263, 275, 380, 411, 413, 422, 433, 453, 488, 528, 564, 578, 586, 602, 611, 619, 636, 656, 881, 967, 976, 995, 1011, 1043, 1053, 1079, 1111, 1131, 1163, 1248], "highest_polar_longitudinal_frequency_cm-1": 1285}, "structure": {"cell": {"a": 5.175, "b": 7.951, "c": 12.629, "alpha": 82.52, "beta": 87.62, "gamma": 86.72}, "sites": [["K", "2i", 0.2266, 0.3402, 0.1492], ["Sb", "2i", 0.2799, 0.2332, 0.4622], ["Sb", "2i", 0.3121, 0.1968, 0.8324], ["P", "2i", 0.2336, 0.5347, 0.6429], ["S", "2i", 0.2027, 0.8882, 0.3399], ["S", "2i", 0.2395, 0.7791, 0.0188], ["O", "2i", -0.0018, 0.6904, 0.0577], ["O", "2i", 0.0137, 0.3478, 0.36], ["O", "2i", 0.0715, 0.1074, 0.6877], ["O", "2i", 0.2102, 0.4263, 0.7529], ["O", "2i", 0.2224, 0.8321, 0.4557], ["O", "2i", 0.243, 0.9445, 0.0569], ["O", "2i", 0.2493, 0.4357, 0.5476], ["O", "2i", 0.2708, 0.7799, 0.9042], ["O", "2i", 0.3135, 0.0559, 0.3112], ["O", "2i", 0.3543, 0.7611, 0.2803], ["O", "2i", 0.4643, 0.667, 0.072], ["O", "2i", 0.475, 0.6385, 0.6444]], "relaxed_in": "r²SCAN", "starting_structure": "a calculated one from the Materials Project"}, "ground_state": {"method": "r²SCAN", "program": "dft", "energy_above_hull_meV_per_atom": 0, "magnetic_order": "none"}, "notes_on_the_results": {"notes": ["Of the 11.3 that the ions add to the mean permittivity, 1.78 comes from the vibration at 104 cm⁻¹ (kinetic energy 58% O, 18% K and 16% Sb) and 1.36 from that at 95 cm⁻¹ (55% O, 26% K and 14% Sb). The lowest vibration that adds 0.1 or more is at 42 cm⁻¹ (48% Sb and 35% O), and adds 0.30. The polar vibrations' mean frequency, weighted by what each adds and taken over inverse squares, is 104 cm⁻¹.", "The lowest optical vibration's kinetic energy is 51% Sb, 35% O and 13% S, and the highest one's 54% O and 45% S.", "The structure's symmetry forbids piezoelectricity."]}, "run_times": {"this_property": ["r²SCAN DFPT Γ-point phonons, permittivity and Born charges with their ground state (36 atoms, 24 k-points, further k-points of its own for the field's response): 3.5 min on 16 vCPUs (Intel Xeon)."]}}